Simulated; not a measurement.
{"formula": "RhPt2Zn5", "space_group": "I4/mmm", "property": "relaxed structure and formation energy", "method": {"name": "r²SCAN", "program": "our DFT code", "known_error": "On alloys and other crystals with few anions or none in our tests, it missed measured formation enthalpies by 0.05 eV per atom and volumes by 1.5% on average. Its competing phases and elements may have used any of our builds. Put on one zero, their energies agreed within 0.13 meV per atom in nine of ten, but about one magnetic run in fifty ended in another state."}, "notes": ["A learned potential took the relaxation's first steps, and DFT finished it. No distortion of lower symmetry was looked for, except any that an order of spins or orbitals brings, so the crystal may be unstable against one.", "The values with spin–orbit coupling rest on a further run, with no atom moved. All the others leave it out. In our tests on six compounds, our DFT code and VASP differed by 0.01 eV per atom on average in the coupling's effect on the formation energy.", "The hull is built from a list of measured and predicted phases of these elements, in the same method. Most of those were relaxed by a learned potential and then loosely by DFT, which in a few left the potential's cell as it was.", "In our tests the cohesive energies of 22 transition metals missed by 0.4 eV per atom on average, and a compound carries its elements' errors in proportion.", "The states at the Fermi level are averaged over about 0.1 eV.", "A label such as Zn1 counts that element's sites, in the structure's order.", "The formation energy is relative to fcc Rh, fcc Pt and hcp Zn.", "Our list of phases has no other structure of this formula, so none was compared."], "structure": {"cell": {"a": 3.904, "c": 14.607}, "sites": [["Rh", "2a", 0, 0, 0], ["Pt", "4e", 0, 0, 0.2472], ["Zn", "2b", 0, 0, 0.5], ["Zn", "8g", 0, 0.5, 0.1259]], "relaxed_in": "r²SCAN", "before_relaxation": {"source": "a calculated one from the Alexandria database", "space_group": "I4/mmm", "cell": {"a": 3.937, "c": 14.91}, "sites": [["Rh", "2a", 0, 0, 0], ["Pt", "4e", 0, 0, 0.247], ["Zn", "2b", 0, 0, 0.5], ["Zn", "8g", 0, 0.5, 0.1266]]}}, "values": {"formation_energy_eV_per_atom": -0.483, "energy_above_hull_meV_per_atom": 34, "cohesive_energy_eV_per_atom": 3.5, "band_gap_eV": 0.0, "states_at_fermi_level_per_eV_per_atom": 0.24, "unenhanced_sommerfeld_coefficient_mJ_per_K2_per_mol_of_atoms": 0.57, "density_g_per_cm3": 12.23, "volume_Å3_per_atom": 13.92, "magnetic_order": "none", "formation_energy_with_spin_orbit_eV_per_atom": -0.467, "band_gap_with_spin_orbit_eV": 0.0, "states_at_fermi_level_with_spin_orbit_per_eV_per_atom": 0.25, "dimensions_of_bonding": 3, "is_polar": false, "nearest_neighbours_Å": {"Pt–Zn": 2.64, "Rh–Zn": 2.68, "Zn–Zn": 2.68}, "neighbours": {"Rh": "12 Zn (8 at 2.68 and 4 at 2.76 Å) [cuboctahedron]", "Pt": "8 Zn (4 at 2.64 and 4 at 2.69 Å) and 4 Pt at 2.76 Å [cuboctahedron]", "Zn1": "8 Zn at 2.68 Å and 4 Rh at 2.76 Å [cuboctahedron]", "Zn2": "4 Pt (2 at 2.64 and 2 at 2.69 Å), 2 Rh at 2.68 Å and 6 Zn (2 at 2.68 and 4 at 2.76 Å) [cuboctahedron]"}, "shortest_distances_of_other_pairs_Å": {"Rh–Pt": 3.61, "Rh–Rh": 3.9}, "lowest_mixture_of_other_formulas": [{"formula": "Pt7Zn12", "space_group": "Pbam", "share_of_atoms": 0.536, "formation_energy_eV_per_atom": -0.542, "structure_is_from": "the Materials Project"}, {"formula": "Rh2Zn5", "space_group": "Pbam", "share_of_atoms": 0.254, "formation_energy_eV_per_atom": -0.411, "structure_is_by_analogy": true}, {"formula": "RhPtZn2", "space_group": "Fm-3m", "share_of_atoms": 0.21, "formation_energy_eV_per_atom": -0.58, "structure_is_from": "the Materials Project"}], "energy_above_that_mixture_meV_per_atom": 34}, "notes_on_the_results": {"notes": ["No lower state came from starting with parallel or opposed spins."]}, "run_times": {"relaxation_and_ground_state": ["The learned potential PET-MAD, first guess at the structure, which DFT may not use (8 atoms): 14 s on 4 vCPUs (Intel Xeon).", "Our DFT code, r²SCAN single point, 9 runs: from 8 s (8 atoms, 392 k-points, light settings) to 42 s (16 atoms, 196 k-points, spin-polarised, light settings) on 4 vCPUs (Intel Xeon), summing to 2.6 min.", "Our DFT code, r²SCAN single point, 2 runs (16 atoms, spin-polarised, light settings): 9 s (200 k-points) and 35 s (288 k-points) on 16 vCPUs.", "Our DFT code, r²SCAN relaxation (8 atoms, 400 k-points, 6 steps): 28 s on 4 vCPUs (Intel Xeon).", "Our DFT code, r²SCAN single point with band energies (8 atoms, 400 k-points, bands at 172 k-points): 50 s on 4 vCPUs (Intel Xeon).", "Our DFT code, r²SCAN single point with density of states (8 atoms, 243 k-points, 1,944-point k-mesh for the density of states): 28 s on 4 vCPUs (Intel Xeon).", "Our DFT code, r²SCAN+SOC single point with density of states (8 atoms, 243 k-points, 1,944-point k-mesh for the density of states): 18 s on 16 vCPUs (AMD EPYC).", "Together these used 35 vCPU-minutes."]}}